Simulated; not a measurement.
{"formula": "TiCoIrAl", "space_group": "F-43m", "property": "magnetic moments under pressure", "method": {"name": "r²SCAN, from cells of slightly less and more volume with the shape and atoms relaxed, at 0 K", "program": "dft", "known_error": "In our tests of r²SCAN on three strongly magnetic metals, the net moment's fall with pressure was within 12% of the measured one in two of them, but three times too small in YFe₂, and in 29 crystals whose d ln m/d ln V was 1 or more, another meta-GGA found no magnetic order in half, and typically differed by a factor of two in the rest."}, "notes": ["The values leave out spin–orbit coupling.", "The remaining notes are on the crystal's structure and ground state.", "r²SCAN can give a metal moments that are too large, or that the real one lacks, and can choose the wrong order."], "structure": {"cell": {"a": 5.992}, "sites": [["Ti", "4a", 0, 0, 0], ["Co", "4c", 0.25, 0.25, 0.25], ["Ir", "4d", 0.75, 0.75, 0.75], ["Al", "4b", 0.5, 0.5, 0.5]], "relaxed_in": "r²SCAN", "starting_structure": "a calculated one from the Open Quantum Materials Database"}, "values": {"log_moment_slope_with_log_volume": 1.19, "hydrostatic_bulk_modulus_GPa": 209}, "ground_state": {"method": "r²SCAN", "program": "dft", "energy_above_hull_meV_per_atom": 0, "magnetic_order": "antiferromagnetic"}, "notes_on_the_results": {"notes": ["With 2% less and more volume (steps of 0.02 in ln V), and the shape and atoms relaxed, in the same magnetic order, the pressure changes by +4.36 and −3.99 GPa, which is a bulk modulus of 209 GPa.", "The integral of the spin density's size, which is 0.45 μB per atom, changes by −2.37% when squeezed and by +2.37% when stretched, so d ln m/d ln V is 1.19."]}, "run_times": {"this_property": ["r²SCAN relaxation in a fixed cell, 5 runs (8 atoms, 810 k-points, spin-polarised, 1 step): 13 to 22 s each on 16 vCPUs (AMD EPYC), summing to 77 s."]}}